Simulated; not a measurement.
{"material": "amorphous Ge₃₃Te₆₁Se₆", "nominal_atomic_percent": {"Ge": 33.0, "Se": 6.0, "Te": 61.0}, "how_its_cells_were_made": "A learned potential (a NEP) cooled 6 melts of about 100 atoms (starting temperature 1200 K) at 0.7 to 2.1 K/ps, under 0.3 GPa, and another, PET-MAD, annealed them. VASP, in r²SCAN+rVV10 without spin, then relaxed each glass's atoms and volume at 0 K. The melts were cooled under a load, which was chosen to bring six trial glasses near their measured densities. So fast a quench leaves more disorder than a real glass has, and the composition may really crystallise or unmix.", "cell": "Number 5 of 6. One cell's values scatter about the glass's.", "atoms_in_the_cell": {"Ge": 33, "Se": 6, "Te": 61}, "structure": {"method": "A learned potential's quench, last relaxed in r²SCAN+rVV10 by our DFT code.", "cubic_cell_side_angstrom": 14.948, "positions_angstrom": {"Ge": [[11.38, 2.04, 5.26], [7.09, 9.6, 7.06], [0.66, 12.63, 13.77], [8.7, 5.65, 13.87], [14.16, 0.17, 4.18], [8.26, 1.88, 14.25], [4.66, 8.58, 9.65], [13.64, 0.92, 13.34], [2.83, 0.19, 5.88], [13.99, 5.24, 6.71], [1.07, 4.07, 13.61], [14.76, 13.15, 11.49], [11.79, 13.87, 7.22], [6.2, 13.82, 14.75], [5.61, 8.4, 13.3], [0.96, 9.7, 10.04], [11.03, 10.05, 9.65], [9.25, 12.0, 9.7], [5.21, 13.02, 3.1], [11.28, 12.11, 4.29], [12.75, 10.44, 12.55], [6.37, 7.87, 1.98], [2.27, 6.4, 7.95], [12.7, 13.58, 1.3], [3.84, 11.0, 1.01], [6.41, 4.83, 14.03], [10.42, 6.59, 6.99], [5.76, 1.81, 3.23], [10.65, 10.59, 6.27], [8.16, 3.71, 6.18], [8.65, 4.88, 2.78], [8.51, 0.88, 8.07], [14.44, 6.44, 1.36]], "Se": [[6.05, 2.53, 13.6], [4.96, 6.06, 12.68], [8.15, 14.93, 0.75], [10.25, 14.02, 5.41], [12.54, 12.41, 11.31], [14.39, 0.51, 11.11]], "Te": [[13.49, 3.49, 13.46], [13.97, 10.79, 14.82], [3.89, 8.27, 0.72], [2.67, 8.2, 11.33], [10.51, 14.46, 9.47], [7.99, 8.11, 14.67], [1.45, 9.01, 7.46], [2.82, 11.83, 3.59], [9.08, 8.39, 8.59], [0.81, 5.78, 10.07], [5.87, 2.99, 7.26], [8.56, 12.21, 12.29], [0.6, 6.65, 13.93], [10.38, 9.48, 12.34], [2.42, 1.68, 8.01], [11.29, 9.69, 1.5], [5.39, 14.82, 5.18], [13.99, 3.87, 8.91], [6.46, 11.27, 0.39], [1.6, 1.21, 3.82], [13.06, 11.65, 7.29], [13.53, 0.87, 6.71], [12.56, 4.49, 4.7], [7.97, 10.48, 4.5], [0.17, 4.12, 2.44], [1.87, 12.81, 6.17], [2.44, 3.26, 11.5], [4.17, 14.69, 1.14], [3.02, 11.67, 13.48], [11.7, 8.27, 5.23], [9.73, 1.42, 12.13], [7.39, 2.29, 10.2], [7.17, 12.13, 8.09], [9.37, 8.41, 3.28], [6.37, 14.06, 12.15], [10.06, 5.58, 11.65], [2.36, 3.5, 0.82], [1.51, 5.15, 5.83], [12.43, 1.11, 2.48], [6.5, 9.68, 11.07], [2.81, 7.41, 3.29], [3.1, 0.5, 12.15], [4.77, 3.82, 4.82], [9.82, 3.75, 0.47], [0.48, 14.89, 0.09], [6.05, 5.12, 1.73], [10.2, 12.4, 1.91], [0.33, 8.41, 2.89], [13.72, 8.64, 10.96], [1.57, 12.23, 9.83], [10.23, 2.98, 7.67], [11.87, 6.71, 1.06], [8.5, 2.37, 3.9], [3.94, 10.35, 7.88], [13.39, 7.66, 7.56], [4.8, 6.31, 8.35], [8.03, 6.25, 5.62], [4.15, 0.16, 9.61], [11.35, 14.81, 13.94], [8.02, 5.02, 9.95], [13.92, 12.53, 3.67]]}}, "density": {"method": "The volume that VASP's r²SCAN+rVV10 gave after the learned potential's quench.", "known_error": "It was about 4% under the measured density in 32 chalcogenide glasses and films.", "g_per_cm3": 5.3}, "thermal_conductivity": {"method": "Calculated by the harmonic theory of Allen and Feldman, in r²SCAN+rVV10 without spin, by our plane-wave PAW DFT code. That relaxed the cell's atoms again at its volume, to 0.003 eV/Å, and found its force constants by perturbation theory, at 300 eV and Γ. They were interpolated to 4×4×4 wavevectors, with the long-ranged forces of the Born charges. A mode's diffusivity sums its couplings to the others by the heat flux, and we gave that sum's delta function a Gaussian's standard deviation of 0.29 meV, which is four spacings of the lower half of the modes. The modes have Bose–Einstein statistics, and the structure is frozen at every temperature. Anharmonicity, the long free paths of sound waves, any electrons' heat and a film's interfaces are left out.", "known_error": "It usually reads low, and it failed its check on changes. For about 35 chalcogenide glasses and films at room temperature, it gave a median of about 0.75 of the measured value, and 0.6 to 1.15 for eight in ten. Most bulk selenides read about 0.7, as did Ge₂Sb₂Te₅, the best-measured film, while one laboratory's films and two Te-rich glasses mostly read high. It followed the changes among bulk Ge–Ga–Se glasses, but among like tellurides it did worse than assuming none. Other temperatures are unchecked, and many such glasses soften or crystallise below 600 K.", "at_300_k_w_per_m_k": 0.131, "along_x_y_and_z_at_300_k_w_per_m_k": [0.12, 0.136, 0.136], "by_temperature_w_per_m_k": {"100 K": 0.123, "150 K": 0.127, "200 K": 0.129, "250 K": 0.13, "300 K": 0.131, "400 K": 0.131, "500 K": 0.131, "600 K": 0.131}}, "dielectric_response": {"method": "Perturbation theory in r²SCAN+rVV10 by our DFT code, on one shifted k-point, with the ions' part from the harmonic modes at Γ. One soft mode can dominate that part in a cell.", "known_error": "These weren't checked against measurements, and defect levels in a quenched cell's gap can inflate them. In 99 chalcogenide cells the electronic constant was a median 6% above that of a method in VASP, and the static one 9%. In this cell, the program warned that the k-points may be too few for this response.", "electronic_dielectric_constant": 16.4, "static_dielectric_constant": 27.5, "mean_born_charges_e": {"Ge": 2.13, "Se": -1.73, "Te": -0.98}}, "notes_on_the_results": {"remarks": ["1 of the 6 melts showed Bragg peaks at first, and ended amorphous only when cooled again, faster."]}, "run_times": ["r²SCAN+rVV10 relaxation, perturbation theory with a field and Allen–Feldman sums in our DFT code (100 atoms): 2,680 s on 16 vCPUs (AMD EPYC)."]}